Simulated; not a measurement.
{"formula": "YZnB5O10", "space_group": "P2_1/c", "property": "relaxed structure and formation energy", "method": {"name": "r²SCAN", "program": "dft", "known_error": "On oxides and halides in our tests, it missed measured formation enthalpies by 0.07 eV per atom and volumes by 1% on average. Its competing phases and elements may have used any of our builds. Put on one zero, their energies agreed within 0.13 meV per atom in nine of ten, but about one magnetic run in fifty ended in another state."}, "notes": ["A learned potential took the relaxation's first steps, and DFT finished it. No distortion of lower symmetry was looked for, except any that an order of spins or orbitals brings, so the crystal may be unstable against one.", "The hull is built from a list of measured and predicted phases of these elements, in the same method. Most of those were relaxed by a learned potential and then loosely by DFT, which in a few left the potential's cell as it was.", "In our tests the cohesive energies of 22 transition metals missed by 0.4 eV per atom on average, and a compound carries its elements' errors in proportion.", "A label such as B1 counts that element's sites, in the structure's order.", "Our list of phases has no other structure of this formula, so none was compared.", "The gap in r²SCAN is typically 20 to 30% too narrow, by our tests."], "structure": {"cell": {"a": 8.54, "b": 7.599, "c": 12.257, "beta": 130.39}, "sites": [["Y", "4e", 0.056, 0.1824, 0.2408], ["Zn", "4e", 0.4789, 0.5908, 0.8728], ["B", "4e", 0.085, 0.6756, 0.6034], ["B", "4e", 0.151, 0.6027, 0.9906], ["B", "4e", 0.28, 0.0315, 0.0573], ["B", "4e", 0.3366, 0.5734, 0.254], ["B", "4e", 0.4768, 0.1878, 0.9119], ["O", "4e", 0.0248, 0.732, 0.9769], ["O", "4e", 0.0967, 0.1086, 0.9212], ["O", "4e", 0.116, 0.5565, 0.871], ["O", "4e", 0.1865, 0.7021, 0.2249], ["O", "4e", 0.2349, 0.5308, 0.6506], ["O", "4e", 0.3056, 0.532, 0.1219], ["O", "4e", 0.3118, 0.0927, 0.801], ["O", "4e", 0.3286, 0.6249, 0.5094], ["O", "4e", 0.4225, 0.1521, 0.4303], ["O", "4e", 0.4577, 0.1483, 0.1396]], "relaxed_in": "r²SCAN", "before_relaxation": {"source": "a calculated one from the Open Quantum Materials Database", "space_group": "P2_1/c", "cell": {"a": 8.498, "b": 7.591, "c": 12.203, "beta": 130.07}, "sites": [["Y", "4e", 0.0572, 0.1804, 0.2398], ["Zn", "4e", 0.476, 0.591, 0.8712], ["B", "4e", 0.083, 0.6759, 0.6034], ["B", "4e", 0.1505, 0.6027, 0.99], ["B", "4e", 0.28, 0.0321, 0.0568], ["B", "4e", 0.3355, 0.573, 0.2537], ["B", "4e", 0.4764, 0.1882, 0.9119], ["O", "4e", 0.022, 0.7312, 0.9766], ["O", "4e", 0.0987, 0.109, 0.9202], ["O", "4e", 0.1162, 0.5577, 0.8699], ["O", "4e", 0.1856, 0.7022, 0.2256], ["O", "4e", 0.2321, 0.529, 0.6499], ["O", "4e", 0.3047, 0.5315, 0.1214], ["O", "4e", 0.3107, 0.0936, 0.8007], ["O", "4e", 0.3283, 0.6255, 0.5091], ["O", "4e", 0.421, 0.151, 0.4297], ["O", "4e", 0.4584, 0.1485, 0.1402]]}}, "values": {"formation_energy_eV_per_atom": -2.726, "energy_above_hull_meV_per_atom": 0, "cohesive_energy_eV_per_atom": 6.55, "band_gap_eV": 5.98, "gap_is_direct": false, "least_direct_gap_eV": 6.03, "density_g_per_cm3": 4.04, "volume_Å3_per_atom": 8.91, "magnetic_order": "none", "dimensions_of_bonding": 3, "is_polar": false, "nearest_neighbours_Å": {"B–O": 1.34, "Zn–O": 2.03, "Y–O": 2.25}, "neighbours": {"Y": "10 O at 2.25 to 2.89 Å", "Zn": "6 O (5 at 2.03 to 2.15 and 1 at 2.48 Å)", "B1, B3 and B4": "4 O at 1.46 to 1.50 Å", "B2 and B5": "3 O at 1.34 to 1.39 Å", "O1 and O7": "2 B at 1.37 to 1.46 Å (120 to 122° apart) and 1 Y at 2.37 to 2.48 Å", "O2": "2 B at 1.47 and 1.48 Å (125° apart) and 2 Y at 2.56 and 2.68 Å", "O3": "1 B at 1.34 Å and 2 Y at 2.25 and 2.32 Å", "O4": "2 B at 1.46 and 1.47 Å (121° apart), 1 Y at 2.37 Å and 1 Zn at 2.48 Å", "O5": "2 B at 1.49 and 1.50 Å (121° apart), 1 Zn at 2.15 Å and 1 Y at 2.89 Å", "O6 and O10": "2 B at 1.37 to 1.50 Å (119 to 123° apart) and 1 Zn at 2.03 to 2.09 Å", "O8": "2 B at 1.36 and 1.50 Å (122° apart) and 1 Y at 2.71 Å", "O9": "1 B at 1.37 Å, 2 Zn at 2.03 and 2.14 Å and 1 Y at 2.41 Å"}, "shortest_distances_of_other_pairs_Å": {"Y–B": 2.71, "Zn–Zn": 3.21, "Y–Zn": 3.52, "Y–Y": 3.96}, "lowest_mixture_of_other_formulas": [{"formula": "ZnB4O7", "space_group": "Pbca", "share_of_atoms": 0.706, "formation_energy_eV_per_atom": -2.442, "structure_is_from": "the Materials Project"}, {"formula": "YBO3", "space_group": "Cmcm", "share_of_atoms": 0.294, "formation_energy_eV_per_atom": -3.377, "structure_is_from": "the Materials Project"}], "energy_above_that_mixture_meV_per_atom": -9}, "notes_on_the_results": {"notes": ["Through its 10 O, Y shares edges with 2 Y, 1 Zn and 5 B, and corners with 2 Zn and 7 B. Through its 6 O, Zn shares edges with 1 Y, 1 Zn and 2 B, and corners with 2 Y and 6 B. Through its 3 to 4 O, each B shares edges with 0 to 2 Y and 0 to 1 Zn, and corners with 1 to 2 Y, 0 to 2 Zn and 2 to 4 B (B–O–B 119 to 125°).", "The formation energy is relative to hcp Y (ferromagnetic in r²SCAN, unlike the real metal; the moments lower that metal by about 40 meV per Y atom), hcp Zn, α-rhombohedral B and O₂ molecules.", "The relaxed crystal is itself among the listed phases, one from OQMD.", "No moments survive from a start with parallel spins.", "The band gap is indirect, from a point near k = (0.07, 0.33, −0.11) to Γ. At their nearest, the two edges' k-points lie 0.28 Å⁻¹ apart. The least direct gap lies at Γ. Here k is in the reciprocal axes of the conventional cell."]}, "run_times": {"relaxation_and_ground_state": ["The learned potential PET-MAD, first guess at the structure, which DFT may not use (68 atoms): 25 s on 4 vCPUs (AMD EPYC).", "r²SCAN single point, 2 runs (68 atoms): 16 s (72 k-points) and 23 s (3×3×3 k-mesh, spin-polarised) on 16 vCPUs (AMD EPYC).", "r²SCAN relaxation (68 atoms, 3×3×3 k-mesh, 5 steps): 20 s on 16 vCPUs (AMD EPYC).", "r²SCAN single point with band energies, 2 runs (68 atoms, 3×3×3 k-mesh): 16 s (bands at 13 k-points) and 40 s (bands at 69 k-points) on 16 vCPUs (AMD EPYC).", "Together these used 32 vCPU-minutes."]}}